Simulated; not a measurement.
{"formula": "AmCl4", "space_group": "P-1", "property": "band gap", "method": {"name": "HSE06, without phonons or spin–orbit coupling", "program": "our DFT code", "known_error": "We have no test on such magnets, and in our tests on four magnetic dioxides of actinides HSE06 missed the measured gap by 0.3 eV on average."}, "notes": ["The least direct gap is taken within one spin.", "With americium this gap may depend on the code: in our one test, of its diiodide, VASP's was 0.4 eV narrower than our DFT code's.", "HSE06 with spin–orbit coupling isn't set up here for magnets.", "Spin–orbit coupling, which is left out, splits a partly filled f shell, and may change this gap markedly.", "Coordinates of k are in the reciprocal axes of the conventional cell.", "The remaining notes are on the crystal's structure and ground state.", "Nearly all the compounds of Am from which the hull is built are copies of like elements' compounds, so a missing competing phase is likelier than usual.", "A partly filled 5f shell has several states in r²SCAN, and a calculation can end in one that is up to 0.1 eV per atom above the lowest, with another gap and another ranking of the magnetic orders. In our tests against measurement, r²SCAN bound trivalent americium too weakly, by about 0.8 eV for each Am atom, and tetravalent by 0.4. So it can make americium divalent where it really isn't.", "r²SCAN puts the filled 5f levels of americium too high and the empty ones too low, so the real gap may be much wider than r²SCAN's, as it was by 1.5 to 2 eV in our tests of three dioxides.", "The ground state's two gaps alone don't show whether spin–orbit coupling has inverted the bands.", "r²SCAN+rVV10 can choose the wrong magnetic order, or give one to a crystal that really has none."], "caution": "The crystal's structure or ground state is in some doubt; see the notes after the results.", "structure": {"cell": {"a": 7.013, "b": 6.823, "c": 7.083, "alpha": 67.23, "beta": 67.15, "gamma": 70.04}, "sites": [["Am", "2i", 0.181, 0.0108, 0.1774], ["Cl", "2i", 0.0551, 0.711, 0.5674], ["Cl", "2i", 0.1249, 0.737, 0.0201], ["Cl", "2i", 0.3538, 0.0956, 0.4786], ["Cl", "2i", 0.4275, 0.2701, 0.8488]], "relaxed_in": "r²SCAN+rVV10", "starting_structure": "a guess, made by putting other elements into another crystal's structure, with its cell estimated from like compounds, by learned potentials and a fit to DFT's volumes"}, "values": {"band_gap_eV": 2.68, "gap_type": "indirect", "valence_top_at": "Γ", "conduction_bottom_at": "zone-boundary point k = (0, 0.5, 0.5)", "least_direct_gap_eV": 2.75, "least_direct_gap_at": "Γ", "band_gap_with_spin_orbit_eV": null}, "ground_state": {"method": "r²SCAN+rVV10", "program": "our DFT code", "energy_above_hull_meV_per_atom": 60, "band_gap_eV": 0.37, "band_gap_with_spin_orbit_eV": 0.19, "magnetic_order": "ferromagnetic", "kind_of_order_is_decided_in_this_method": false}, "notes_on_the_results": {"notes": ["Both edges belong to the majority spin.", "The remaining notes are on the crystal's structure and ground state.", "The ground state's moments on americium are the spins alone, without the orbital moments that spin–orbit coupling brings. The real moments on americium, and their order, may be quite different, or they may vanish.", "The magnetic order is undecided, since the lowest states are too close to rank with confidence.", "The gap depends on the order: in r²SCAN+rVV10 and on the same k-points, another state, with opposed spins and no net moment, has a gap that is 0.08 eV wider."]}, "run_times": {"this_property": ["Our DFT code, HSE06 single point with band energies, 2 runs (10 atoms, 3×3×3 k-mesh, bands at 7 k-points, spin-polarised): 4.9 to 7.6 min each on 16 vCPUs (Intel Xeon).", "Our DFT code, PBEsol+U single point, 2 runs (10 atoms, 12 k-points, spin-polarised): 16 to 32 s each on 4 vCPUs (Intel Xeon).", "Our DFT code, PBEsol+U search for the lowest filling of the orbitals (10 atoms, 12 k-points, spin-polarised, light settings): 59 s on 4 vCPUs (Intel Xeon).", "Together these used 3.4 vCPU-hours."]}}